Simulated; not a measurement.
{"formula": "Li2CeSnS4", "space_group": "P2/m", "property": "Mössbauer parameters", "of": {"nucleus": "119Sn"}, "method": {"name": "r²SCAN", "program": "dft", "known_error": "In our tests its isomer shifts missed 27 measured ones by 0.12 mm/s on average, and its splittings were typically a quarter off, and too large for tin(II)."}, "notes": ["The parameters are for atoms at rest. Velocities are for the γ ray of 23.87 keV. The splitting has the sign of eQVzz, for the excited level's tabulated quadrupole moment Q of −132 mb (Stone, IAEA, INDC(NDS)-0833, 2021).", "The hyperfine field rests on the calculated magnetic order, leaves out its orbital and dipolar parts, and isn't given as a value. At Sb in Pd₂MnSb it was 15% too large (Phys. Rev. C 13, OSTI 7362589).", "The isomer shift is against CaSnO₃ or SnO₂, from the density at the nucleus by a straight line that is fitted to the measured shifts of 27 sites. How well it ranks similar crystals hasn't been tested.", "Spin–orbit coupling is left out, which can move the gradients at and beside Ce and Sn. In our tests it moved some heavy elements' by next to nothing, and Bi's in Bi₂Se₃ by over half.", "The gradients are those of the magnetic state, whose order, uneven filling of the orbitals or slight distortion can give a site a gradient or an asymmetry that the structure's symmetry forbids.", "The remaining notes are on the crystal's structure and ground state.", "r²SCAN leaves the 4f electron of trivalent Ce at the Fermi level, which can make an insulator a metal. A partly filled 4f shell has several states in r²SCAN, and a calculation can end in one that is up to 0.1 eV per atom above the lowest.", "r²SCAN can give a metal moments that are too large, or that the real one lacks, and can choose the wrong order."], "caution": "The crystal's structure or ground state is in some doubt; see the notes after the results.", "values": {"sites": {"Sn": {"isomer_shift_mm_per_s": 3.07, "quadrupole_splitting_mm_per_s": -0.08, "Vzz_1e21_V_per_m2": 0.96, "asymmetry": 0.48, "Vzz_axis": "at 81° to its shortest bond (to S)", "contact_hyperfine_field_T": null}}}, "structure": {"cell": {"a": 6.599, "b": 3.942, "c": 6.925, "beta": 110.49}, "sites": [["Li", "1a", 0, 0, 0], ["Li", "1f", 0, 0.5, 0.5], ["Ce", "1e", 0.5, 0.5, 0], ["Sn", "1g", 0.5, 0, 0.5], ["S", "2m", 0.2444, 0, 0.7408], ["S", "2n", 0.2432, 0.5, 0.2487]], "relaxed_in": "r²SCAN", "starting_structure": "a calculated one from the Alexandria database"}, "ground_state": {"method": "r²SCAN", "program": "dft", "energy_above_hull_meV_per_atom": 79, "magnetic_order": "ferromagnetic", "kind_of_order_is_decided_in_this_method": false}, "notes_on_the_results": {"notes": ["At Sn the calculation gives a contact hyperfine field of +2.3 T, counted as positive along the crystal's net spin moment.", "By Löwdin's projections, Sn's valence shell holds 1.66 s and 1.73 p electrons, of which the p orbital along the axis of Vzz holds 0.58 electrons, and the two across it 0.58 each on average. These counts move charge from anions to cations, so they compare only between sites with like neighbours, and to about 0.03 electron. In our tests an imbalance of under 0.2 electron followed the gradient poorly. In a few test crystals an s electron was worth about +3.6 mm/s of shift, and a p electron −0.4.", "The remaining notes are on the crystal's structure and ground state.", "The magnetic order is undecided, since the lowest states are too close to rank with confidence."]}, "run_times": {"this_property": ["r²SCAN single point with electric field gradients, 2 runs (8 atoms, spin-polarised): 2.3 min (1,056 k-points) and 5.4 min (2,420 k-points) on 16 vCPUs (Intel Xeon).", "r²SCAN single point (8 atoms, 560 k-points, spin-polarised): 72 s on 16 vCPUs (Intel Xeon).", "Together these used 2.4 vCPU-hours."]}}